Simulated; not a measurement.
{"formula": "Mg4Ta2O9", "space_group": "P-3c1", "property": "a calculation that gave no result", "of": {"calculation": "a search for hops in a learned potential", "settings": {"ion": "O", "by": "interstitial"}}, "method": {"name": "a search for hops in a learned potential, for the crystal as relaxed in r²SCAN", "program": "UPET 0.3.1, and the DFT code"}, "notes": ["The remaining notes are on the crystal's structure and ground state.", "In a wide-gap oxide of Ti, V, Nb, Ta, Mo or W, the gap in r²SCAN is typically 0 to 15% below the measured edge of absorption, by our tests."], "structure": {"cell": {"a": 5.156, "c": 14.03}, "sites": [["Mg", "4d", "1/3", "2/3", 0.0162], ["Mg", "4d", "1/3", "2/3", 0.3094], ["Ta", "4c", 0, 0, 0.1426], ["O", "6f", 0.2885, 0, 0.25], ["O", "12g", 0.0287, 0.3467, 0.9153]], "relaxed_in": "r²SCAN", "starting_structure": "a measured one from the Crystallography Open Database"}, "ground_state": {"method": "r²SCAN", "program": "dft", "energy_above_hull_meV_per_atom": 0, "magnetic_order": "none"}, "notes_on_the_results": {"notes": ["No barrier is given for interstitial O, since the search in the learned potential failed to reach the saddle of a hop that may decide the barrier, and a second search, in PET-OMat, gave no sound path either. So DFT had no sound path to calculate. The search ran in the learned potential PET-MAD, in a supercell of 90 atoms that repeats every 8.9 Å, with the crystal's lattice held. The interstitial and its saddles were then relaxed again in a cell of 270 atoms (15.5 Å), whose energies are given. The potential has no notion of charge. The interstitial can rest in several forms. Form A is at (0.30, 0.20, 0.04), with 1 Mg at 2.00 Å, 1 Ta at 2.04 Å and 1 O at 1.48 Å. Form B, which is 0.05 eV higher, is at (0.27, 0.43, 0.11), with 1 Mg at 1.94 Å, 1 Ta at 2.03 Å and 1 O at 1.47 Å. Form C, which is 0.40 eV higher, is a pair of O atoms 1.49 Å apart that share one O1 site. Energies are counted from the interstitial's lowest form. The interstitial's lowest hops are one from form A to form B, in which 2 atoms move together, by 0.92 and 0.78 Å, with its saddle at 0.10 eV; one from form A to form B, in which 2 atoms move together, by 2.89 and 0.92 Å, at 0.19 eV (0.90 in the smaller cell); one from form A to form B, in which 2 atoms move, but not in step, by 2.57 and 0.92 Å, at 0.69 eV; one from form B to form B, in which 2 atoms move together, by 3.23 and 0.92 Å, at 0.88 eV; one from form A to form C, in which 3 atoms move together, by 2.28, 0.80 and 0.78 Å, at 1.12 eV. Of 42 candidate hops, 11 were followed to a saddle. The search dropped 13 of the 42 beforehand, for lying over about 5 eV halfway or for sliding to another resting place. As the potential relaxes them, without DFT, the hops that it followed to a saddle cross the crystal in the ab plane at 0.88 eV, which is at best an upper limit. That figure doesn't count as a value. Halfway along, and roughly relaxed by the potential in the smaller cell, 3 hops whose saddles weren't reached lie at 0.13 eV, 0.15 eV and 0.52 eV. The search broke down there, so that is no result. Their bands had their highest images at 1.13 eV, 1.16 eV and 22.00 eV when given up, which is no result either. The search was then repeated with PET-OMat as the potential. As the potential relaxes them, without DFT, the hops that it followed to a saddle cross the crystal along c at 0.81 eV, which is at best an upper limit. That figure doesn't count as a value. Halfway along, and roughly relaxed by the potential in the smaller cell, 2 hops whose saddles weren't reached lie at 0.66 eV and 0.72 eV. The search broke down there, so that is no result. Their bands had their highest images at 1.20 eV and 1.05 eV when given up, which is no result either. Every barrier, place, length and energy here, but the perfect crystal's, comes from structures that the learned potential relaxed and DFT didn't. Fixed settings of the search for hops, unless a run says otherwise: BFGS relaxes the defect's forms to 0.015 eV/Å or for 150 steps, whichever comes first. Each hop is first relaxed halfway along, in up to 5 of the roomiest ways past the atoms in between. Only hops that may bear on a barrier, and a few more, get a band, by one of those ways. Another way gets one only if its middle lies below that band's top, so a lower way can be missed. A band starts with 5 to 9 images between its ends, and has springs of 1 eV/Å² and the improved tangent. FIRE moves it to 0.3 eV/Å or for 25 steps, and then, with its top image climbing and looser limits for the others, to 0.04 eV/Å or for 80 steps. A band that passes a resting place is split there. A top image that hasn't settled is then moved on its own, by BFGS. A hop is given up if its ends relax to other places, if over 0.12 eV/Å is left on its top image, or if an atom jumps over 2.2 Å between images. In a larger cell BFGS relaxes each form and saddle to 0.01 eV/Å or for 110 steps, with a saddle kept from moving along its unstable mode, or along its band if none is found. It counts as lost there if its fastest atom's distance to one of its 4 nearest neighbours changes by over 0.3 Å. Any band still running 120 minutes into the search is stopped, and so is any relaxation at 180 minutes. Fixed settings of the denser bands in PET-MAD: up to 12 hops that still have no saddle, and may decide the easiest path or the barrier that was asked for, get such bands from two starts, and keep the lower. Those have 7 to 35 images between their ends, whatever number the run has set, and springs of 5 eV/Å². FIRE moves them whole for up to 250 steps, and only then do their top images climb, by BFGS. They are given up 220 minutes into the search, and in this potential the search's other two limits on time are 180 minutes longer than usual. Within one search, any second potential only recalculates the energies, with no atom moved, and its figures aren't given here."]}, "run_times": {"this_calculation": ["The learned potential PET-MAD, relaxations and nudged elastic bands for an interstitial's hops, then single points of the smaller cell in PET-OMat (91 atoms, at least 11 paths, minima and saddles relaxed again with 271 atoms): 4.5 h on 16 vCPUs (AMD EPYC).", "The learned potential PET-OMat, relaxations and nudged elastic bands for an interstitial's hops, then single points of the smaller cell in PET-MAD (91 atoms, at least 15 paths, minima and saddles relaxed again with 271 atoms): 4.6 h on 16 vCPUs (AMD EPYC).", "Together these used 146 vCPU-hours."]}}